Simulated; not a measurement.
{"formula": "K2TlAs", "space_group": "Pbcm", "property": "optical response and colour of a metal", "method": {"name": "r²SCAN+rVV10", "program": "dft", "known_error": "In our tests on 21 metals, its reflectance near 633 nm missed the measured one by 4 percentage points in the median, but by 19 to 28 in copper, TiN and AuAl₂, and in an earlier test by 38 in VN."}, "notes": ["The spectrum is that of independent particles, without local fields or spin–orbit coupling. The free electrons' damping isn't calculated, but taken as 0.1 eV. The transitions between bands are smeared by 0.1 eV, and their lifetimes, which would smooth peaks and dips, are left out.", "A reflectance is a flat surface's at normal incidence, and the colour is that of its mirror reflection in daylight. They and ε are means over polarisations. The film is free-standing and has that mean ε, and the sunlight is AM1.5G. The sphere is far smaller than the wavelength, and a value for a range is a mean over photon energy."], "caution": "Some of these results are doubtful; see the notes after them.", "values": {"unscreened_plasma_energy_of_free_electrons_eV": null, "polarisation_of_plasmon_and_onset": "none, as they are those of the mean ε", "lowest_plasmon_eV": null, "interband_onset_eV": null, "reflectance_percent": {"450 nm": 36, "550 nm": 36, "633 nm": 32, "650 nm": 32}, "permittivity_at_633_nm": {"ε1": 9.5, "ε2": 6.1}, "interband_ε2": {"0.5 eV": 7.6, "0.75 eV": 4.6, "1 eV": 5.8, "1.25 eV": 6.0, "1.5 eV": 5.0, "2 eV": 6.3, "3 eV": 12, "5 eV": 4.6}, "colour_CIELAB": {"L*": 66, "a*": -3, "b*": -2, "C*": 3}, "sunlight_absorbed_by_an_opaque_piece_percent": 67, "daylight_through_a_10_nm_film_percent": 43, "width_of_hyperbolic_range_eV": 0.0, "absorption_of_a_small_sphere_in_water_um2_per_um3": {"400 to 700 nm": 10, "700 to 1350 nm": 3.4}, "mean_interband_ε2_from_800_to_2500_nm": 5.6}, "structure": {"cell": {"a": 6.662, "b": 12.43, "c": 6.215}, "sites": [["K", "4d", 0.0734, 0.1547, 0.25], ["K", "4d", 0.3211, 0.4755, 0.25], ["Tl", "4c", 0.5617, 0.25, 0], ["As", "4d", 0.1791, 0.8859, 0.25]], "relaxed_in": "r²SCAN+rVV10", "starting_structure": "a guess, made by putting other elements into another crystal's structure, and relaxing or resizing it with learned potentials"}, "ground_state": {"method": "r²SCAN+rVV10", "program": "dft", "energy_above_hull_meV_per_atom": 0, "magnetic_order": "none"}, "notes_on_the_results": {"notes": ["In this method it is a semimetal, whose few free carriers depend on how the Fermi level is smeared. Their plasma energy comes out about 0.7 eV (0.3 along a, 0.5 along b and 1.0 along c), which is too rough to count as a value, and the plasmon gets none either.", "Up to 8 eV, the mean ε₂ of the transitions between bands has a local peak of 12 at 3.0 eV. It is already over 1 at 0.3 eV, the lowest energy that is looked at, so no onset is given.", "At 633 nm, by axis, ε is 11 + 2.6i along a, 9.8 + 4.0i along b and 7.9 + 12i along c. Depending on the polarisation, it reflects 29% along a, 29% along b and 39% along c, a contrast of 10 points.", "The absorption of a small sphere of it in water has no strong, clear peak between 0.5 and 5 eV, but rises to 99 μm² per μm³ by 5 eV. The sphere's plasmon needs ε₁ near −3.5 and a small ε₂.", "From 5.92 eV to 7.30 eV, ε₁ is negative for one polarisation and positive for another, and that is the widest of several such stretches. But to count as hyperbolic it has to be larger in size than ε₂ in both, and no such range is 0.05 eV wide. Within that stretch it comes nearest at 6.24 eV, where ε is −0.71 + 2.2i along a, 0.82 + 2.4i along b and −1.3 + 2.0i along c.", "The remaining notes are on the crystal's structure and ground state.", "The ground state's bands, in r²SCAN+rVV10, touch or overlap only slightly, and that functional can close a real gap.", "Spin–orbit coupling takes the ground state's density of states at the Fermi level from 0.15 to 0.00 per eV per atom."]}, "run_times": {"this_property": ["r²SCAN+rVV10 single point with independent-particle optics (16 atoms, 144 k-points, 72-point k-mesh for the optics, 231 bands, k·p interpolation between the k-points): 57 s on 16 vCPUs (Intel Xeon)."]}}